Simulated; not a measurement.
{"formula": "Ca3Br5Cl", "space_group": "Cmmm", "property": "orbital make-up of the electronic states", "method": {"name": "r²SCAN+rVV10, with Löwdin's projections of the states", "program": "our DFT code", "known_error": "In our tests on 61 crystals, our DFT code and VASP agreed within 0.05 eV on a centre and 1 point on a share nine times in ten, but another choice of orbitals often changes a share by 10 to 60% of itself, and typically moves a centre by 0.1 eV, or by 0.3 for an early metal's d and 0.7 for a metal's p."}, "notes": ["Our DFT code projects the states on free atoms' orbitals, made orthogonal by Löwdin's method, and our own script averages over energy, so counts and shares are approximate.", "A shell's centre is the mean energy of the middle 80% of its filled states, over all its element's atoms, and its marks are the means around their 10% and 90% points. Its count includes its share of the bonds, so a formally empty shell has one too.", "Energies are from the valence-band top, and states are counted down to −17 eV. A shell may have gaps between its marks, so its centre is a mean and needn't be a level. Weight in a distant band can pull a mark far out, and the centre too.", "The shares of the highest filled and the lowest empty state are means over any states that are degenerate with them. Those within 0.3 eV can differ, since a flatter band nearby can outweigh that state.", "The rest of the states lies in shells that aren't named, such as most elements' outer s, or in no orbital, as between the atoms. Most metals' empty p shells aren't projected on, so their neighbours' counts and shares take in part of that weight.", "The empty d shell of Ca is projected on for the shares, and not for the counts.", "The d shell of Ca is wide enough to take in part of the neighbours' states, so its weight in the filled states can be too high.", "These states are calculated without spin–orbit coupling, which would split Br 4p.", "The remaining notes are on the crystal's structure and ground state.", "The gap of a halide in r²SCAN+rVV10 is typically 25 to 35% too narrow, by our tests."], "values": {"filled_shells": {"Br 4p": {"electrons_per_atom": 5.8, "centre_eV": -1.33, "lower_mark_eV": -2.4, "upper_mark_eV": -0.5}, "Cl 3p": {"electrons_per_atom": 5.8, "centre_eV": -2.07, "lower_mark_eV": -2.8, "upper_mark_eV": -1.1}}, "shares_within_0.3_eV_of_the_valence_band_top_percent": {"Br 4p": 97, "Cl 3p": 1, "Ca 3d": 1}, "shares_within_0.3_eV_of_the_conduction_band_bottom_percent": {"Ca 3d": 82, "Br 4p": 2, "the rest": 16}, "shares_of_the_highest_filled_state_percent": {"Br 4p": 97, "Cl 3p": 3}, "shares_of_the_lowest_empty_state_percent": {"Ca 3d": 80, "Br 4p": 1, "the rest": 19}}, "structure": {"cell": {"a": 9.581, "b": 28.035, "c": 4.304}, "sites": [["Ca", "2a", 0, 0, 0], ["Ca", "2c", 0.5, 0, 0.5], ["Ca", "4i", 0, 0.3407, 0], ["Ca", "4j", 0, 0.1695, 0.5], ["Br", "4g", 0.3014, 0, 0], ["Br", "4j", 0, 0.0671, 0.5], ["Br", "4j", 0, 0.2715, 0.5], ["Br", "8p", 0.1997, 0.1661, 0], ["Cl", "4j", 0, 0.4018, 0.5]], "relaxed_in": "r²SCAN+rVV10", "starting_structure": "a calculated one from the Alexandria database"}, "ground_state": {"method": "r²SCAN+rVV10", "program": "our DFT code", "energy_above_hull_meV_per_atom": 15, "magnetic_order": "none"}, "run_times": {"this_property": ["Our DFT code, r²SCAN+rVV10 single point with density of states, 2 runs (18 atoms, 54 k-points, 468-point k-mesh for the density of states): 29 to 42 s each on 16 vCPUs (AMD EPYC).", "Of these, the runs added for the analysis of the shells (methods run: r²SCAN+rVV10) used 7.7 vCPU-minutes.", "Of these, the runs added for the analysis of the band edges (methods run: r²SCAN+rVV10) used 11 vCPU-minutes.", "A calculation may also rest on runs that weren't added for it."]}}